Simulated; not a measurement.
{"formula": "InCrSbO6", "space_group": "P4_2nm", "property": "refractive index and optical absorption", "method": {"name": "r²SCAN+U by independent particles, moved to HSE06's gap, without excitons, local fields, phonons or spin–orbit coupling", "program": "dft", "known_error": "We have no test on magnets, and in our tests on 54 other crystals with direct gaps over 1.2 eV, it missed the refractive index measured below the gap by 3% on average."}, "notes": ["HSE06 can hold up moments and open a false gap in a compound that is really a metal, as many with one d electron or a mixed valence are.", "The onsets share the error of HSE06's gap. In our tests on 44 magnetic insulators of 3d metals, HSE06 missed the measured gap, mostly an edge of absorption, by 0.7 eV on average, and was usually too wide.", "Coordinates of k are in the reciprocal axes of the conventional cell.", "The remaining notes are on the crystal's structure and ground state.", "r²SCAN+U can choose the wrong magnetic order, or give one to a crystal that really has none."], "caution": "Some of these results are doubtful; see the notes after them.", "values": {"refractive_index_at_long_wavelengths": 2.26, "electronic_permittivity": 5.09, "refractive_index_at_589_nm": 2.55, "refractive_index_at_589_nm_by_polarisation": {"across c": 2.57, "along c": 2.51}, "birefringence_at_long_wavelengths": 0.013, "birefringence_at_589_nm": 0.06, "abbe_number": null, "onset_of_direct_absorption_at_1_per_μm_eV": 2.2, "onset_above_band_gap_eV": 0.09, "onset_of_direct_absorption_at_10_per_μm_eV": 2.42, "direct_absorption_at_589_nm_per_μm": 0, "efficiency_of_an_ideal_solar_cell_0.5_μm_thick_by_direct_absorption_percent": 18.3}, "structure": {"cell": {"a": 4.653, "c": 9.362}, "sites": [["In", "2a", 0, 0, 0], ["Cr", "2a", 0, 0, 0.3316], ["Sb", "2a", 0, 0, 0.6652], ["O", "4c", 0.1813, 0.1813, 0.4949], ["O", "4c", 0.2006, 0.2006, 0.179], ["O", "4c", 0.2103, 0.2103, 0.8221]], "relaxed_in": "r²SCAN+U (U = 1 eV on Cr)", "starting_structure": "a calculated one from the Alexandria database"}, "ground_state": {"method": "r²SCAN+U", "program": "dft", "energy_above_hull_meV_per_atom": 69, "magnetic_order": "ferromagnetic"}, "notes_on_the_results": {"notes": ["Every transition is moved up by 1.48 eV, which makes the least direct gap 2.11 eV, as in HSE06. That is also its band gap.", "The transition across r²SCAN+U's least direct gap, at a point near k = (0, 0, 0.42), is forbidden or nearly so: its Kane energy 2|p|²/m is under 0.01 eV. No transition at that point up to 3.0 eV higher has a mean Kane energy of 1 eV.", "The polarisations' onsets lie close together: their spread, from where one reaches 1 per μm to where all do, is 0.08 eV.", "Up to 9 eV, the mean ε₂, smoothed, has peaks of 4.0 at 3.0 eV, 4.4 at 5.3 eV and 4.8 at 7.2 eV.", "The mean index rises by 0.1865 from 656 to 486 nm, for an Abbe number of 8.3, which doesn't count, since the crystal absorbs at or near those wavelengths.", "Sunlight (AM1.5G) offers 12.4 mA/cm² above the band gap of 2.11 eV, of which a film 500 nm thick on a mirror, with no reflection at its front, absorbs 11.0. With only the radiative loss of a perfect absorber with that gap, a film's efficiency would be 18.3%. That is as uncertain as the absorption near the edge.", "The shift exceeds the gap that it corrects, so the strength of the absorption near the edge is uncertain. Where that absorption is strong, the index is uncertain too, even at long wavelengths. In a magnet one shift for all transitions is crude, and those within an ion's own shell, which colour many such crystals, are missing. If p, d or f levels of Sb form a band edge, spin–orbit coupling mixes them, which can brighten a weak or forbidden transition, though not one that parity forbids.", "The remaining notes are on the crystal's structure and ground state.", "In our tests on oxides of tetravalent or pentavalent Cr, so narrow a gap in r²SCAN with a U was typically a quarter of HSE06's. So it may be several times too narrow, though the only one that we could set against measurement was too wide."]}, "run_times": {"this_property": ["HSE06 single point with band energies (18 atoms, 75 k-points, bands at 6 k-points, spin-polarised): 60 s on 16 vCPUs (AMD EPYC).", "r²SCAN+U single point with independent-particle optics, 2 runs (18 atoms, 200 k-points, spin-polarised): 2.4 min (1 k-point for the optics, 33 empty bands) and 18 min (58 empty bands) on 4 vCPUs (AMD EPYC).", "Together these used 97 vCPU-minutes."]}}